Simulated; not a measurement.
{"formula": "Sc2Rh5Ga", "space_group": "Pbam", "property": "Bader charges", "method": {"name": "r²SCAN, with Bader's analysis of the density", "program": "our DFT code", "known_error": "In our tests on over 100 crystals, our DFT code's and VASP's mean charges of an element differed by 0.01 e in the median, and by about 0.3 e at most, in perchlorates, where our DFT code's match a calculation with all the electrons."}, "notes": ["Sites are numbered by element in the order of the structure's list, and are given only where an element's atoms differ by 0.05 e or more.", "A Bader charge is not an oxidation state: in a salt it's usually smaller, and in an alloy it also counts how the atoms share the space.", "Our own script averages the atoms' charges, and gives any maximum of the density on a bond between two like atoms of a non-metal or metalloid to those atoms.", "Electrons between the atoms, as in an electride, count as an atom's unless the density has a maximum there."], "values": {"mean_charges_e": {"Sc": 1.59, "Rh": -0.71, "Ga": 0.35}, "charges_of_unlike_sites_e": {"Rh1": -0.7, "Rh2": -0.77, "Rh3": -0.64}, "mean_basin_volumes_Å3": {"Sc": 9.3, "Rh": 17.5, "Ga": 12.5}}, "structure": {"cell": {"a": 5.434, "b": 10.742, "c": 4.064}, "sites": [["Sc", "4g", 0.1842, 0.1384, 0], ["Rh", "2b", 0, 0, 0.5], ["Rh", "4g", 0.1879, 0.3906, 0], ["Rh", "4h", 0.0678, 0.7497, 0.5], ["Ga", "2d", 0, 0.5, 0.5]], "relaxed_in": "r²SCAN", "starting_structure": "a calculated one from the Alexandria database"}, "ground_state": {"method": "r²SCAN", "program": "our DFT code", "energy_above_hull_meV_per_atom": 22, "magnetic_order": "none"}, "run_times": {"this_property": ["Our DFT code, r²SCAN single point with Bader charges (16 atoms, 378 k-points): 36 s on 16 vCPUs (Intel Xeon)."]}}